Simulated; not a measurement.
{"formula": "Nb12Sn3Ge", "space_group": "Pmmm", "property": "orbital make-up of the electronic states", "method": {"name": "r²SCAN, with Löwdin's projections of the states", "program": "our DFT code", "known_error": "In our tests on 61 crystals, our DFT code and VASP agreed within 0.05 eV on a centre and 1 point on a share nine times in ten, but another choice of orbitals often changes a share by 10 to 60% of itself, and typically moves a centre by 0.1 eV, or by 0.3 for an early metal's d and 0.7 for a metal's p."}, "notes": ["Our DFT code projects the states on free atoms' orbitals, made orthogonal by Löwdin's method, and our own script averages over energy, so counts and shares are approximate.", "A shell's centre is the mean energy of the middle 80% of its filled states, over all its element's atoms, and its marks are the means around their 10% and 90% points. Its count includes its share of the bonds, so a formally empty shell has one too.", "Energies are from the Fermi level, and states are counted down to −17 eV. A shell may have gaps between its marks, so its centre is a mean and needn't be a level. Weight in a distant band can pull a mark far out, and the centre too.", "Densities of states are of both spins, and are converged to about 5%, except beside narrow peaks and in dips. Those at the Fermi level are averaged over about 0.1 eV, so beside a steep edge they take in its tail.", "The rest of the states lies in shells that aren't named, such as most elements' outer s, or in no orbital, as between the atoms. Most metals' empty p shells aren't projected on, so their neighbours' counts and shares take in part of that weight.", "These states are calculated without spin–orbit coupling, which would split Sn 5p."], "structure": {"cell": {"a": 5.258, "b": 5.263, "c": 10.551}, "sites": [["Nb", "2i", 0.2457, 0, 0], ["Nb", "2j", 0.2592, 0, 0.5], ["Nb", "2r", 0, 0.5, 0.1263], ["Nb", "2r", 0, 0.5, 0.3795], ["Nb", "4v", 0.5, 0.2558, 0.2583], ["Sn", "1f", 0.5, 0.5, 0], ["Sn", "2q", 0, 0, 0.2505], ["Ge", "1h", 0.5, 0.5, 0.5]], "relaxed_in": "r²SCAN", "starting_structure": "a calculated one from the Alexandria database"}, "values": {"filled_shells": {"Nb 4d": {"electrons_per_atom": 4.3, "centre_eV": -1.81, "lower_mark_eV": -4.2, "upper_mark_eV": -0.3}, "Sn 5s": {"electrons_per_atom": 1.2, "centre_eV": -8.34, "lower_mark_eV": -8.9, "upper_mark_eV": -5.7}, "Sn 5p": {"electrons_per_atom": 2.8, "centre_eV": -3.18, "lower_mark_eV": -4.7, "upper_mark_eV": -1.0}, "Ge 4s": {"electrons_per_atom": 1.2, "centre_eV": -9.2, "lower_mark_eV": -9.6, "upper_mark_eV": -6.4}, "Ge 4p": {"electrons_per_atom": 2.9, "centre_eV": -3.3, "lower_mark_eV": -4.7, "upper_mark_eV": -1.1}}, "states_at_the_fermi_level_per_eV_per_atom": 1.37, "mean_states_per_eV_per_atom_in_ranges_from_the_fermi_level": {"−1.5 to 0 eV": 1.01, "−0.3 to 0 eV": 1.39, "0 to 0.3 eV": 0.84, "0 to 1.5 eV": 0.5}, "shares_at_the_fermi_level_percent": {"Nb 4d": 84, "Sn 5p": 5, "Ge 4p": 2, "the rest": 9}, "states_at_the_fermi_level_per_eV_per_atom_of_its_element": {"Nb 4d": 1.53, "Sn 5s": 0.036, "Sn 5p": 0.36, "Ge 4s": 0.04, "Ge 4p": 0.33}}, "ground_state": {"method": "r²SCAN", "program": "our DFT code", "energy_above_hull_meV_per_atom": 18, "magnetic_order": "none"}, "notes_on_the_results": {"notes": ["Within 1.5 eV of the Fermi level the density of states, per eV and atom and averaged over about 0.1 eV, is highest (1.47) at −0.60 eV. It stays above half of that from −0.83 to +0.18 eV. Within 1.5 eV of the Fermi level it is lowest (0.27) at +0.45 eV."]}, "run_times": {"this_property": ["Our DFT code, r²SCAN single point with density of states (16 atoms, 196 k-points, 1,183-point k-mesh for the density of states): 57 s on 16 vCPUs (AMD EPYC)."]}}